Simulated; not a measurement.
{"formula": "Mg5CdO6", "space_group": "C2/m", "property": "Seebeck coefficient against doping and temperature", "of": {"carriers": "holes"}, "method": {"name": "Boltzmann equation at a constant relaxation time, on HSE06's bands with spin–orbit coupling, as our own script fitted them to its levels and r²SCAN's", "program": "Our DFT code and BoltzTraP2 26.3.1", "known_error": "In our only tests with gaps over 1 eV in r²SCAN, on three oxides and TiCoSb, whose gaps reach 2.2 eV, it fell short of all 14 measured coefficients, typically by a third."}, "notes": ["BoltzTraP2 interpolated the bands from 266 k-points that symmetry leaves distinct, and misses further points near the edges by about 1 meV.", "Each mass is that of one parabolic band with as many holes and the same conductivity or Seebeck coefficient.", "The values without an axis are for grains of all orientations side by side. In so low a symmetry the axes are the conductivity's principal ones, which are found anew at each doping and temperature.", "While one sign of carrier conducts, the coefficient depends on how the relaxation time changes with energy, and not on its length. The second set of values has scattering in proportion to the density of states, which in doped crystals missed measurements by more, nearly always falling short, and sometimes had the wrong sign.", "Doping only moves the Fermi level in the static crystal's bands, which is crude at 10²¹ per cm³. Phonon drag and polarons are left out, and whether the crystal can be so doped or so heated isn't calculated.", "The remaining notes are on the crystal's structure and ground state.", "The gap in r²SCAN is typically 20 to 30% too narrow, by our tests."], "caution": "Some of these results are doubtful; see the notes after them.", "values": {"net_doping_per_cm3": [1e+18, 1e+19, 1e+20, 1e+21], "seebeck_coefficient_microvolt_per_K": {"300 K": [554, 357, 173, 53], "600 K": [657, 459, 267, 117], "900 K": [734, 536, 342, 172]}, "seebeck_coefficient_with_scattering_by_density_of_states_microvolt_per_K": {"300 K": [496, 301, 124, 0], "600 K": [587, 389, 196, 30], "900 K": [648, 450, 254, 74]}, "seebeck_coefficient_by_axis_microvolt_per_K": {"best conducting": {"300 K": [557, 360, 176, 54], "600 K": [657, 459, 266, 108], "900 K": [724, 526, 330, 154]}, "second": {"300 K": [549, 352, 168, 50], "600 K": [651, 454, 262, 116], "900 K": [734, 536, 341, 176]}, "third": {"300 K": [548, 352, 167, 68], "600 K": [682, 484, 297, 192], "900 K": [809, 611, 419, 260]}}, "conductivity_over_relaxation_time_1e18_per_ohm_m_s": {"300 K": [0.023, 0.23, 2.3, 17], "600 K": [0.02, 0.19, 1.9, 14], "900 K": [0.014, 0.14, 1.4, 11]}, "conductivity_over_relaxation_time_by_axis_1e18_per_ohm_m_s": {"best conducting": {"300 K": [0.044, 0.44, 4.3, 35], "600 K": [0.038, 0.37, 3.6, 28], "900 K": [0.027, 0.27, 2.6, 21]}, "second": {"300 K": [0.021, 0.21, 2.0, 14], "600 K": [0.017, 0.17, 1.6, 12], "900 K": [0.012, 0.12, 1.2, 9.4]}, "third": {"300 K": [0.005, 0.05, 0.48, 3.3], "600 K": [0.0043, 0.043, 0.42, 3.7], "900 K": [0.004, 0.04, 0.4, 3.8]}}, "fermi_level_below_the_valence_band_top_eV": {"300 K": [-0.1, -0.04, 0.03, 0.19], "600 K": [-0.27, -0.15, -0.02, 0.15], "900 K": [-0.47, -0.29, -0.11, 0.1]}, "conductivity_mass_in_electron_masses": {"300 K": [1.2, 1.2, 1.2, 1.6], "600 K": [1.4, 1.4, 1.5, 2.0], "900 K": [2.0, 2.0, 2.0, 2.5]}, "seebeck_mass_in_electron_masses": {"300 K": [1.6, 1.6, 1.6, 1.8], "600 K": [1.8, 1.8, 1.8, 2.2], "900 K": [2.2, 2.2, 2.2, 2.5]}, "highest_power_factor_over_relaxation_time_1e10_W_per_m_K2_s": {"300 K": 7.0, "600 K": 20, "900 K": 33}, "doping_at_that_power_factor_per_cm3": {"300 K": 2e+20, "600 K": 1e+21, "900 K": 1e+21}, "seebeck_coefficient_at_that_power_factor_microvolt_per_K": {"300 K": 136, "600 K": 117, "900 K": 172}, "gap_of_these_bands_eV": 4.55}, "structure": {"cell": {"a": 5.284, "b": 9.145, "c": 5.275, "beta": 109.63}, "sites": [["Mg", "2a", 0, 0, 0], ["Mg", "4g", 0, 0.3331, 0], ["Mg", "4h", 0, 0.1675, 0.5], ["Cd", "2d", 0, 0.5, 0.5], ["O", "4i", 0.2371, 0, 0.7657], ["O", "8j", 0.2373, 0.1761, 0.2434]], "relaxed_in": "r²SCAN", "starting_structure": "a calculated one from the Alexandria database"}, "ground_state": {"method": "r²SCAN", "program": "our DFT code", "energy_above_hull_meV_per_atom": 55, "magnetic_order": "none"}, "repeats": [{"of": "Boltzmann transport at a constant relaxation time", "report": ["VASP repeated HSE06, without spin–orbit coupling and on a coarser k-mesh, at 36 of the fit's k-points, chiefly those near the carriers' band edges. Its levels near the edges there differ from our DFT code's by up to 15 meV, and the fit was made again with those differences added. What the finer mesh and the coupling do to the bands is still our DFT code's, and is unchecked. The interpolation, the sums and what is assumed of the scattering are the same for both codes.", "The bands then have a gap of 4.53 eV.", "At the same dopings, the Seebeck coefficients in μV/K are 554, 357, 173 and 53 at 300 K; 656, 459, 266 and 117 at 600 K; 734, 536, 341 and 172 at 900 K.", "The doped conductivities over the relaxation time, in 10¹⁸/(Ω m s), are 0.023, 0.23, 2.3 and 17 at 300 K; 0.02, 0.2, 1.9 and 14 at 600 K; 0.014, 0.14, 1.4 and 11 at 900 K."], "run_times": {"this_calculation": ["Our DFT code, HSE06 single point with band energies, 6 runs (12 atoms, 3×3×3 k-mesh, bands at 6 k-points): 8 to 10 s each on 16 vCPUs (AMD EPYC), summing to 54 s.", "BoltzTraP2, band interpolation and Boltzmann transport (12 atoms, 6 bands, 266 irreducible k-points): 7 s on 4 vCPUs (AMD EPYC).", "BoltzTraP2, band interpolation and search for valleys (12 atoms, 6 bands, 266 irreducible k-points): 3 s on 4 vCPUs (AMD EPYC)."]}}], "notes_on_the_results": {"notes": ["The bands are r²SCAN's, corrected by a fit to HSE06's own levels at 46 k-points. Near the edges the fit misses a point that is left out of it by about 1 meV, on average.", "The bands have a gap of 4.55 eV, against a gap of 3.66 eV in r²SCAN with spin–orbit coupling.", "Within 0.3 eV of their top, the valence bands have maxima at the zone-boundary point k = (0, 1, 0) (one valley) and at the zone-boundary point k = (0, 0, 0.5) (one valley, 0.28 eV lower). Here k is in the reciprocal axes of the conventional cell. Valleys with a barrier of under 15 meV between them count as one.", "The highest power factor is sought among the dopings of 10¹⁷ to 10²¹ per cm³ that give the coefficient the carriers' own sign, and leave the Fermi level within 0.5 eV of the gap. At 600 and 900 K it is still rising at one of those limits."]}, "run_times": {"this_property": ["Our DFT code, r²SCAN+SOC single point with band energies, 6 runs (12 atoms, 100 k-points): from 8 s (bands at 6 k-points) to 21 s (bands at 144 k-points) on 16 vCPUs (AMD EPYC), summing to 72 s.", "Our DFT code, HSE06+SOC single point with band energies, 2 runs (12 atoms, 36 k-points, light settings): 45 s (bands at 13 k-points) and 66 s (bands at 18 k-points) on 16 vCPUs (AMD EPYC).", "BoltzTraP2, band interpolation and Boltzmann transport (12 atoms, 6 bands, 266 irreducible k-points): 7 s on 4 vCPUs (AMD EPYC).", "BoltzTraP2, band interpolation and search for valleys (12 atoms, 6 bands, 266 irreducible k-points): 4 s on 4 vCPUs (AMD EPYC)."]}}